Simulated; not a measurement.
{"formula": "LuVO4", "space_group": "I4_1/amd", "property": "the gap and the moments in a hybrid functional", "method": {"name": "a hybrid functional, starting from the crystal as relaxed in r²SCAN", "program": "dft", "settings": {"hybrid": "B3LYP"}, "run_in": "B3LYP", "as_run": ["The DFT code calculated the crystal as relaxed in r²SCAN, with no atom moved, in B3LYP, which has 20% exact exchange at every range, with parameters fitted to molecules."], "in_general": "Bands and any moments are made self-consistent in the hybrid from the ground state's magnetic order, with atoms held and without spin–orbit coupling. The less a crystal screens, the more exact exchange it needs. In our tests against 125 nonmagnetic solids' measured gaps, HSE06 was mostly nearer where PBE0 gave under 5 eV, which averaged 0.5 too wide. PBE0 was nearer above. Beyond 6.5 eV both fell short. The DFT code gives the levels and the moments, and our own scripts find the band edges among them."}, "notes": ["The DFT code calculated the crystal as relaxed in r²SCAN, with no atom moved, in B3LYP, which has 20% exact exchange at every range, with parameters fitted to molecules."], "values": {"band_gap_by_B3LYP_in_eV": 4.76}, "structure": {"origin_choice": 2, "cell": {"a": 7.016, "c": 6.215}, "sites": [["Lu", "4a", 0, 0.75, 0.125], ["V", "4b", 0, 0.25, 0.375], ["O", "16h", 0, 0.0631, 0.1996]], "relaxed_in": "r²SCAN", "starting_structure": "a measured one from the Crystallography Open Database"}, "notes_on_the_results": {"notes": ["Band gap (B3LYP): 4.76 eV, direct, at Γ. r²SCAN's own gap is 3.32 eV, and direct."]}, "run_times": {"this_calculation": ["B3LYP single point (12 atoms, 32 k-points): 6 s on 16 vCPUs (AMD EPYC)."]}}